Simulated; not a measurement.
{"material": "amorphous Al₀.₈Ta₀.₂O₁.₇ on monolayer WS₂", "family": "amorphous insulators on monolayer channels", "design": {"channel": "WS2", "host": "Al", "guest": "Ta", "share": 0.2, "nitrogen": 0}, "what": "one cell of amorphous Al₀.₈Ta₀.₂O₁.₇", "formula": "Al35Ta9O75", "method": "Quenched from the melt with the learned potential PET-MAD, which also gave the vibrations, and relaxed with its cell in r²SCAN (our DFT code). The gap with vibrations is from one snapshot, so its difference from the gap at rest is noisy. A gap is at Γ. It passes over one filled level for every 20 anions, and up to as many empty ones that are spread over fewer than ten atoms. The number of empty levels that are passed over is 3 in r²SCAN, 3 in HSE06, and in dielectric-dependent PBE0 3 at rest and 0 in the snapshot. So those four gaps may not all end on the same level. With no empty level passed over in each, and the same filled ones, the gaps would be 3.94, 5.08, 6.63 and 6.71 eV. Our DFT code is version 0.2.0, and VASP is version 6.6.1, in our patched build r10. PET-MAD gives forces in two ways, as the gradient of its energy and by a quicker direct prediction, which needn't agree with it. This cell was quenched with the gradient, and the glasses in the method's own check against measurements with the direct forces. The optical permittivity is from r²SCAN in VASP.", "check_against_measurements": {"summary": "This method failed its check, against 20 barriers for holes by photoemission on MoS₂ and WS₂ of one or more layers. A change of insulator was 1.31 eV off (root mean square), where 0.5 was allowed and predicting no change gives 1.28. The values were 1.0 eV off, and the worst, one each of TiO₂ and ZnO, 2.5 eV. Three changes of channel on silica were 0.95 eV off, against 0.57. Six conduction edges by internal photoemission were from 0.4 eV too low to 1.4 eV too high. These figures are from before hydrogen was tethered to the anions in the melt. The channel's gap, which the barrier for electrons subtracts, is unchecked, as are the density, the permittivity and the bonds.", "properties": {}}, "caveats": ["By our own rule, a cell is partly crystallised if its cations' strongest Bragg peak is over half a perfect crystal's. Glassy ones have 0.15 to 0.4 of it, and some lie between.", "The hybrid's gaps of these glasses can miss those of real films by about 2 eV either way. Silica's is 9.9 eV against a measured 8.9 (Afanas'ev and Stesmans, 2000)."], "quench_ps": 13.8, "partly_crystallised": false, "density_g_cm3": 4.352, "optical_permittivity_zz": 3.041, "gap_ev": {"r2scan": 4.393, "hse06": 5.546, "dielectric_dependent_pbe0": 7.096, "dielectric_dependent_pbe0_with_vibrations": 6.706}, "cations": {"Al": {"anions_around": 4.457, "median_bond_angstrom": 1.805}, "Ta": {"anions_around": 6.0, "median_bond_angstrom": 2.021}}, "largest_force_left_ev_angstrom": 0.035, "structure_from_learned_potential": {"lattice_angstrom": [[11.414, 0.0, 0.0], [0.0, 11.414, 0.0], [0.0, 0.0, 11.414]], "sites_fractional": [["O", 0.9863, 0.5532, 0.8721], ["O", 0.6775, 0.1073, 0.7494], ["O", 0.3634, 0.9238, 0.5782], ["O", 0.199, 0.4034, 0.8855], ["O", 0.0411, 0.5978, 0.3205], ["O", 0.9837, 0.3191, 0.5004], ["O", 0.4041, 0.6308, 0.1185], ["Ta", 0.1831, 0.367, 0.0524], ["O", 0.6509, 0.541, 0.1424], ["O", 0.0793, 0.9331, 0.0151], ["O", 0.2644, 0.1301, 0.6808], ["O", 0.469, 0.0177, 0.7628], ["O", 0.2458, 0.3689, 0.576], ["O", 0.0122, 0.7844, 0.8187], ["Al", 0.6658, 0.4842, 0.8714], ["O", 0.1982, 0.0717, 0.9046], ["Al", 0.5674, 0.0786, 0.6542], ["Al", 0.0485, 0.4223, 0.8471], ["O", 0.359, 0.4948, 0.7436], ["Ta", 0.7224, 0.2169, 0.8595], ["O", 0.9392, 0.7065, 0.0615], ["Al", 0.7482, 0.1956, 0.2527], ["Ta", 0.3331, 0.2355, 0.5339], ["Al", 0.3734, 0.4208, 0.8787], ["Al", 0.0953, 0.4054, 0.5769], ["O", 0.3958, 0.539, 0.4884], ["Al", 0.026, 0.6792, 0.9371], ["O", 0.0792, 0.3554, 0.2054], ["O", 0.3807, 0.8803, 0.3362], ["Al", 0.92, 0.0716, 0.7091], ["Al", 0.6691, 0.7211, 0.8572], ["Al", 0.1092, 0.9805, 0.3082], ["O", 0.1778, 0.7249, 0.9612], ["O", 0.518, 0.7808, 0.8651], ["Ta", 0.1365, 0.8975, 0.8564], ["O", 0.6296, 0.2375, 0.3464], ["Al", 0.9347, 0.0274, 0.9934], ["O", 0.2187, 0.1409, 0.4732], ["O", 0.3394, 0.4279, 0.0419], ["O", 0.1447, 0.5368, 0.1039], ["Al", 0.162, 0.0374, 0.5806], ["O", 0.589, 0.2015, 0.9459], ["Al", 0.6707, 0.4014, 0.6155], ["O", 0.8103, 0.7393, 0.6367], ["O", 0.4971, 0.4484, 0.2913], ["Al", 0.7243, 0.8806, 0.5693], ["O", 0.6142, 0.9486, 0.994], ["O", 0.6731, 0.115, 0.1488], ["O", 0.6459, 0.3641, 0.7621], ["Al", 0.2437, 0.6559, 0.0859], ["Al", 0.1325, 0.7151, 0.3352], ["O", 0.7882, 0.7247, 0.2155], ["Al", 0.2918, 0.8561, 0.4608], ["Al", 0.4918, 0.2785, 0.2845], ["O", 0.1324, 0.5525, 0.5924], ["O", 0.5304, 0.6859, 0.3235], ["O", 0.5207, 0.4723, 0.94], ["O", 0.407, 0.8669, 0.1203], ["Al", 0.0267, 0.5072, 0.205], ["O", 0.4861, 0.1955, 0.595], ["O", 0.3845, 0.278, 0.3898], ["Al", 0.6673, 0.7759, 0.3066], ["Al", 0.8863, 0.3323, 0.6348], ["O", 0.0119, 0.0949, 0.5799], ["O", 0.161, 0.9396, 0.4479], ["O", 0.9803, 0.0064, 0.8386], ["O", 0.7735, 0.8266, 0.8605], ["Al", 0.3739, 0.9914, 0.2282], ["Al", 0.5227, 0.5504, 0.4061], ["O", 0.5854, 0.8438, 0.6479], ["O", 0.4141, 0.0672, 0.9914], ["O", 0.8603, 0.2698, 0.1789], ["O", 0.2312, 0.7177, 0.4558], ["O", 0.4504, 0.1224, 0.2165], ["Ta", 0.5054, 0.4847, 0.1163], ["O", 0.8228, 0.1307, 0.9563], ["Al", 0.0067, 0.2184, 0.2025], ["O", 0.0378, 0.1221, 0.3214], ["Al", 0.8741, 0.8259, 0.7502], ["O", 0.2202, 0.0101, 0.2004], ["O", 0.8887, 0.4959, 0.1338], ["Ta", 0.4343, 0.846, 0.7057], ["O", 0.3458, 0.7132, 0.6741], ["O", 0.8142, 0.4719, 0.6359], ["O", 0.0207, 0.122, 0.0879], ["Ta", 0.3399, 0.1173, 0.8277], ["O", 0.6313, 0.5263, 0.5223], ["Al", 0.7009, 0.966, 0.1207], ["O", 0.0147, 0.3444, 0.9829], ["O", 0.7223, 0.8077, 0.4395], ["Al", 0.7924, 0.6168, 0.0977], ["O", 0.8706, 0.2155, 0.7365], ["Al", 0.1641, 0.0694, 0.062], ["O", 0.843, 0.9488, 0.6548], ["O", 0.3211, 0.8908, 0.8538], ["O", 0.1475, 0.9345, 0.6978], ["O", 0.8253, 0.1447, 0.385], ["O", 0.3815, 0.2678, 0.8465], ["O", 0.2445, 0.7257, 0.2245], ["O", 0.6511, 0.0323, 0.5311], ["Al", 0.4053, 0.7495, 0.2396], ["Al", 0.8744, 0.366, 0.0504], ["Al", 0.7398, 0.6081, 0.6253], ["Al", 0.6946, 0.1654, 0.4694], ["O", 0.0346, 0.8439, 0.2746], ["Al", 0.9679, 0.1707, 0.4516], ["O", 0.6208, 0.8904, 0.2221], ["O", 0.5216, 0.3109, 0.1335], ["Ta", 0.4632, 0.9058, 0.9704], ["O", 0.7222, 0.6145, 0.9571], ["O", 0.7675, 0.3774, 0.943], ["O", 0.2269, 0.2152, 0.0806], ["Ta", 0.2955, 0.5662, 0.6108], ["Al", 0.53, 0.1618, 0.0807], ["O", 0.0237, 0.3718, 0.707], ["O", 0.7416, 0.2806, 0.5563], ["Al", 0.9165, 0.8105, 0.1726], ["O", 0.6531, 0.6012, 0.7552], ["O", 0.8545, 0.9406, 0.1071]]}, "structure_after_r2scan": {"lattice_angstrom": [[11.32, 0.1, -0.528], [0.1, 11.304, 0.27], [-0.528, 0.27, 11.282]], "sites_fractional": [["O", 0.9689, 0.5627, 0.8672], ["O", 0.6424, 0.1232, 0.7289], ["O", 0.406, 0.9547, 0.5779], ["O", 0.1887, 0.4077, 0.8838], ["O", 0.0628, 0.5758, 0.3329], ["O", 0.9729, 0.3262, 0.4962], ["O", 0.4227, 0.648, 0.1042], ["Ta", 0.1793, 0.366, 0.0526], ["O", 0.6607, 0.5358, 0.1608], ["O", 0.1024, 0.9283, 0.0237], ["O", 0.2667, 0.1425, 0.6784], ["O", 0.4622, 0.0223, 0.7714], ["O", 0.2355, 0.3898, 0.5628], ["O", 0.0234, 0.7862, 0.8131], ["Al", 0.6561, 0.4846, 0.8732], ["O", 0.2175, 0.064, 0.9099], ["Al", 0.5272, 0.0661, 0.6263], ["Al", 0.0351, 0.4338, 0.8404], ["O", 0.3405, 0.5286, 0.7482], ["Ta", 0.7082, 0.2161, 0.8412], ["O", 0.9432, 0.7019, 0.072], ["Al", 0.7508, 0.1937, 0.2582], ["Ta", 0.3061, 0.2511, 0.514], ["Al", 0.3591, 0.4369, 0.8793], ["Al", 0.0822, 0.4212, 0.5717], ["O", 0.3874, 0.5322, 0.4898], ["Al", 0.0179, 0.6816, 0.9419], ["O", 0.084, 0.3343, 0.2061], ["O", 0.3863, 0.8729, 0.3496], ["Al", 0.9195, 0.0692, 0.7091], ["Al", 0.6815, 0.722, 0.8595], ["Al", 0.1147, 0.9729, 0.3229], ["O", 0.1772, 0.7129, 0.9662], ["O", 0.5337, 0.7727, 0.8808], ["Ta", 0.1586, 0.8846, 0.87], ["O", 0.6274, 0.2387, 0.3373], ["Al", 0.9606, 0.0185, 0.9848], ["O", 0.1637, 0.1732, 0.4763], ["O", 0.3259, 0.4648, 0.0404], ["O", 0.1393, 0.5268, 0.1122], ["Al", 0.1647, 0.0423, 0.5953], ["O", 0.6038, 0.1923, 0.9537], ["Al", 0.6605, 0.4, 0.615], ["O", 0.8028, 0.739, 0.6229], ["O", 0.4842, 0.444, 0.2885], ["Al", 0.71, 0.8876, 0.5603], ["O", 0.6343, 0.9357, 0.99], ["O", 0.6779, 0.0996, 0.1588], ["O", 0.6242, 0.3662, 0.7585], ["Al", 0.2595, 0.627, 0.0853], ["Al", 0.1493, 0.6996, 0.3269], ["O", 0.7901, 0.731, 0.2172], ["Al", 0.3174, 0.8545, 0.4871], ["Al", 0.4762, 0.2722, 0.2792], ["O", 0.1187, 0.5691, 0.5915], ["O", 0.5316, 0.6775, 0.3301], ["O", 0.5164, 0.4745, 0.9422], ["O", 0.3582, 0.8897, 0.1235], ["Al", 0.037, 0.489, 0.2164], ["O", 0.4615, 0.2057, 0.5765], ["O", 0.3505, 0.275, 0.3622], ["Al", 0.6589, 0.7684, 0.2929], ["Al", 0.8808, 0.329, 0.6285], ["O", 0.0103, 0.0887, 0.5911], ["O", 0.1857, 0.9502, 0.4683], ["O", 0.9992, 0.0065, 0.8365], ["O", 0.8011, 0.8103, 0.8621], ["Al", 0.3693, 0.9923, 0.2425], ["Al", 0.5074, 0.5446, 0.4063], ["O", 0.598, 0.8498, 0.6731], ["O", 0.4387, 0.0552, 0.9967], ["O", 0.8587, 0.2552, 0.1686], ["O", 0.2355, 0.7217, 0.4599], ["O", 0.4543, 0.1173, 0.2233], ["Ta", 0.511, 0.4908, 0.1181], ["O", 0.8195, 0.1033, 0.9453], ["Al", 0.0075, 0.1993, 0.1959], ["O", 0.0174, 0.0987, 0.3181], ["Al", 0.8782, 0.8185, 0.7398], ["O", 0.216, 0.0289, 0.2244], ["O", 0.8921, 0.4868, 0.1438], ["Ta", 0.4475, 0.8521, 0.7315], ["O", 0.3572, 0.7445, 0.6399], ["O", 0.8063, 0.466, 0.6497], ["O", 0.0358, 0.1282, 0.0704], ["Ta", 0.3492, 0.1262, 0.8375], ["O", 0.6234, 0.5296, 0.524], ["Al", 0.7438, 0.0212, 0.051], ["O", 0.0101, 0.3508, 0.9787], ["O", 0.7023, 0.8402, 0.4168], ["Al", 0.7954, 0.614, 0.11], ["O", 0.8633, 0.2108, 0.7388], ["Al", 0.1822, 0.0689, 0.0663], ["O", 0.8341, 0.9515, 0.6535], ["O", 0.3415, 0.8628, 0.881], ["O", 0.1797, 0.9288, 0.7108], ["O", 0.8289, 0.1507, 0.3995], ["O", 0.3804, 0.2812, 0.8572], ["O", 0.2629, 0.6931, 0.2282], ["O", 0.6334, 0.0366, 0.5221], ["Al", 0.4126, 0.7594, 0.2339], ["Al", 0.8749, 0.3676, 0.0495], ["Al", 0.734, 0.6054, 0.6299], ["Al", 0.6951, 0.1663, 0.4702], ["O", 0.0513, 0.8324, 0.2809], ["Al", 0.9878, 0.1733, 0.4537], ["O", 0.5582, 0.8271, 0.1717], ["O", 0.5089, 0.31, 0.1267], ["Ta", 0.4852, 0.8812, 0.0127], ["O", 0.7209, 0.6069, 0.9672], ["O", 0.7641, 0.3717, 0.9356], ["O", 0.2484, 0.218, 0.0757], ["Ta", 0.2836, 0.5876, 0.5944], ["Al", 0.5305, 0.1577, 0.0864], ["O", 0.0205, 0.3752, 0.7025], ["O", 0.7315, 0.2856, 0.5546], ["Al", 0.9221, 0.8085, 0.1764], ["O", 0.6538, 0.6048, 0.7568], ["O", 0.8782, 0.9449, 0.1024]]}, "run_times": ["r²SCAN and HSE06 on the channel in our DFT code, 2 runs (3 to 12 atoms): 22 to 28 s each on 16 vCPUs (AMD EPYC, Intel Xeon).", "melt and quench of the film with PET-MAD, 16 runs (136 atoms): 1,854 to 2,427 s each on 4 vCPUs (AMD EPYC).", "relaxation of the sheet on the film with PET-MAD and D3, 16 runs (172 atoms): 475 to 859 s each on 4 vCPUs (AMD EPYC).", "r²SCAN+rVV10 relaxation of the stack in our DFT code, 16 runs (172 atoms): 51 to 138 s each on 16 vCPUs (AMD EPYC, Intel Xeon).", "melt, quench and vibrations of the glass with PET-MAD, on its energy's gradient, 6 runs (119 atoms): 4,141 to 4,448 s each on 4 vCPUs (AMD EPYC).", "r²SCAN relaxation of the glass in our DFT code, 6 runs (119 atoms): 109 to 292 s each on 16 vCPUs (AMD EPYC).", "levels of the glass in our DFT code, once with HSE06 and twice with dielectric-dependent PBE0, 6 runs (119 atoms): 168 to 453 s each on 16 vCPUs (AMD EPYC, Intel Xeon)."]}